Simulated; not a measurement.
{"formula": "LiSrB9O15", "space_group": "R3c", "property": "spin–orbit splittings at the band edges", "method": {"name": "r²SCAN with spin–orbit coupling", "program": "dft", "known_error": "In our tests on 11 semiconductors with no atom heavier than tellurium, r²SCAN's split-off energies were typically 5% under the measured ones (in Carrier and Wei, arXiv:cond-mat/0403409), while its gaps are usually too narrow, and its spin splittings have had only one test against measurement (Sakano et al., arXiv:1205.3005)."}, "notes": ["The bands, and so the gap, were made self-consistent with spin–orbit coupling, with no atom moved.", "The remaining notes are on the crystal's structure and ground state.", "The gap in r²SCAN is typically 20 to 30% too narrow, by our tests."], "values": {"r²SCAN_gap_without_the_coupling_eV": 6.23, "r²SCAN_gap_with_the_coupling_eV": 6.23, "valence_top_at": "Γ", "conduction_bottom_at": "Γ", "valence_spin_splitting_meV": 0, "conduction_spin_splitting_meV": 0, "conduction_spin_splitting_coefficient_α_eV_Å": "under 0.05"}, "structure": {"cell": {"a": 10.623, "c": 17.6}, "sites": [["Li", "6a", 0, 0, 0.0001], ["Sr", "6a", 0, 0, 0.231], ["B", "18b", 0.062, 0.2685, 0.3957], ["B", "18b", 0.1072, 0.3357, 0.7892], ["B", "18b", 0.1251, 0.3954, 0.1828], ["O", "18b", 0.0005, 0.1722, 0.4565], ["O", "18b", 0.0113, 0.2587, 0.1767], ["O", "18b", 0.0845, 0.4054, 0.4033], ["O", "18b", 0.0993, 0.2255, 0.3314], ["O", "18b", 0.2114, 0.4435, 0.2448]], "relaxed_in": "r²SCAN", "starting_structure": "a measured one from the Crystallography Open Database"}, "ground_state": {"method": "r²SCAN", "program": "dft", "energy_above_hull_meV_per_atom": 1, "magnetic_order": "none"}, "notes_on_the_results": {"notes": ["Without the coupling, neither edge is a threefold level that lies clear of the other bands, so no split-off energy is given.", "Spins at the valence edge: the band's two branches lie within 1 meV of each other. At Γ the level is fourfold, or nearly, so no one linear coefficient describes it.", "Spins at the conduction edge: the band's two branches lie within 1 meV of each other. Near Γ they have no splitting that is linear in k, or one with a coefficient under 0.05 eV Å."]}, "run_times": {"this_property": ["r²SCAN+SOC single point with band energies (52 atoms, 3×3×3 k-mesh, with a search for the band edges over many further k-points): 2.4 min on 16 vCPUs (AMD EPYC)."]}}